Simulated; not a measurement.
{"formula": "C", "crystal": "diamond", "space_group": "Fd-3m", "property": "how much a point defect lowers the lattice thermal conductivity", "of": {"defect": "Co on C's site", "site": "8a (0.125, 0.125, 0.125)", "charge": 1, "unpaired_electrons": 0, "guest's_distance_from_that_site_in_r²SCAN_Å": 0.01, "masses_amu": {"Co": 58.9, "C": 12.0}, "1e20_per_cm3_as_percent_of_the_atoms": 0.056}, "series": ["Defects on C's site in diamond, at a charge of +1, as scatterers of heat", "Co on C's site in diamond, at each charge, as a scatterer of heat", "Co on C's site in different crystals, at a charge of +1, as a scatterer of heat"], "method": {"programs": "VASP 6.6.1 for the forces, phono3py 4.13 for three-phonon scattering and the Boltzmann equation, FourPhonon 1.3 for four-phonon scattering, and our own scripts for the sum over the three lowest branches, isotope scattering (by Tamura's formula), relaxations, force constants and T-matrix", "steps": ["The defect's spin and starting structure were taken from a separate search of ours in VASP, among several structures. By that search's energies in r²SCAN, set against HSE06's band edges, this is its stable charge for Fermi levels from 0 to 2.18 eV above the valence-band top, in a gap of 5.3 eV.", "It was relaxed in r²SCAN in supercells of 64 and 216 sites, and from r²SCAN's structure in HSE06 and in PBEsol in 64, each at that method's own lattice constants, in a uniform background charge. Since one k-point can distort a defect in the small supercell, r²SCAN relaxed it there with 4 symmetric ones, and the force that one alone then leaves was taken out of the other two methods' relaxations. Its distances and stretching constants are given for the large supercell in r²SCAN, and for the small one in the other two.", "In each of those, force constants were calculated for the guest and its first neighbours, and for any far-moved or spin-bearing atoms and their neighbours, by moves of ±0.02 Å, with symmetry used for equivalent atoms. In r²SCAN's small supercell that was done for the nearest 17 atoms, out to about the second neighbours, and every method takes the outer ones' part from there. HSE06 and PBEsol take the change from the small supercell to the large one from r²SCAN. Further out, to about 7 Å, the change in the force constants comes from the defect's strain and the pure crystal's third-order constants.", "Each phonon's rate of scattering is the T-matrix's, which holds to all orders for one defect in an endless crystal (after Mingo and others, 2010). It's averaged over the defect's orientations, multiplied by the concentration, and added to the phonon's other rates. A rate that is given for a frequency is a weighted mean over the phonons within about 12% of it, each scaled to it as the fourth power (or within about 20% and as the square, for the pure crystal's). So near a sharp resonance it can be far from the rate at that very frequency. Mass and bonds interfere, so their separate parts don't add up to the whole. A resonance here is a frequency at which one scattering channel's phase shift rises through an odd multiple of π/2, where that channel scatters as strongly as it can. It may be sharp or very broad, and is counted only if the shift goes on by at least 0.1π before it falls back. The shifts are found with the crystal's spectrum smoothed over about 0.2% of its highest frequency, so a resonance that needs a sharper feature of that spectrum, such as a flat band's edge, isn't counted. In 200 tests on coarser grids of frequencies and wavevectors, 96% gave the same result within 3%. In the others the lowest resonance moved by up to 60%, or was found on only one grid.", "The pure crystal was relaxed in each method, at 0 K and with no thermal expansion. HSE06's was relaxed in r²SCAN with the hybrid's change in the forces and stress added, as found in a supercell of 64 atoms.", "Its harmonic force constants come from moving each atom by ±0.02 Å, in r²SCAN in a supercell of 216 atoms. HSE06's and PBEsol's are those, plus the method's own difference from r²SCAN in 64 atoms. Each supercell has one k-point, away from Γ, and a cutoff of 420 eV.", "Its third- and fourth-order constants were fitted to the forces in small, randomly shaken supercells, in r²SCAN and in PBEsol. HSE06 has no fit of its own. It takes r²SCAN's, with the third order multiplied by 1.06, the ratio of the two methods' cubic forces in one shaken supercell.", "The conductivity is the lattice's alone, with three-phonon, four-phonon and natural isotope scattering, and is a mean over directions unless one is named. Relaxation times were summed over a mesh of 29,791 wavevectors, except in the three lowest branches, which our own script summed over 6,000 distinct ones that crowd towards Γ. There the three- and four-phonon rates are interpolated, with the three-phonon ones near Γ calculated on meshes two and four times as fine. For longer waves than were calculated, both are taken to fall as the square of the frequency. What the full solution of the Boltzmann equation adds to the relaxation times' result was taken from a mesh of 9,261 wavevectors, and the tunnelling between branches was added."], "known_error": "This method missed our pass mark against measurements at 300 K. For 11 impurities that give few free carriers, r²SCAN's added thermal resistivity is typically off by a factor of 1.6, either way, where the mark was 1.5. The worst three are off by 2.5 to 3, and the conductivity itself typically by 22%. Of 21 pairs of their samples that differ clearly, 15 are in the right order. A twelfth impurity gave no result. It's much worse for dopants that give free carriers. For five in Si, 3C-SiC and GaN, the measured added resistivity is typically four times r²SCAN's, and can be far more, probably because the carriers' own scattering is left out. So these values aren't those of a crystal with that many free carriers. The change in the force constants is cut off beyond the nearest atoms, in every method alike. Against r²SCAN's own forces for a frozen sound wave, on ten dopants, that put the bonds' part of the scattering off by about 10% in the middle of the acoustic band, and by a typical factor of 1.5 (2.7 at worst) at the lowest frequencies tested, either way. Against published calculations of 12 defects, r²SCAN's added resistivity is within 40% for nine. For three shallow dopants it's about two to four times smaller than theirs, which we haven't explained."}, "results": {"r²SCAN": {"mean_conductivity_at_300_K_without_free_carriers_W_per_m_K": {"pure": 2250, "1e17 per cm³": 2230, "1e18 per cm³": 2100, "1e19 per cm³": 1510, "1e20 per cm³": 592, "1e21 per cm³": 181}, "defects_per_cm3_that_lower_it_by": {"a tenth": 1.6e+18, "half": 2.5e+19}, "with_1e20_defects_per_cm3": {"fall_at_300_K_percent": 74, "added_thermal_resistivity_at_300_K_m_K_per_kW": 1.2, "conductivity_at_300_K_with_part_of_the_scattering_W_per_m_K": {"the change of mass alone": 611, "the change of the bonds alone": 937}, "other_conductivities_W_per_m_K": {"at 200 K": {"pure": 4770, "with_defects": 955}, "at 400 K": {"pure": 1540, "with_defects": 518}, "at 600 K": {"pure": 964, "with_defects": 444}, "with boundaries that limit free paths to 20 nm, at 300 K": {"pure": 77.9, "with_defects": 64.1}, "with boundaries that limit free paths to 100 nm, at 300 K": {"pure": 314, "with_defects": 177}, "with boundaries that limit free paths to 1000 nm, at 300 K": {"pure": 1220, "with_defects": 347}}, "below_which_half_of_the_heat_is_carried_by_relaxation_times_at_300_K": {"frequency_THz": {"pure": 14}, "free_path_nm": {"pure": 500}}, "mean_scattering_rates_of_phonons_at_300_K_per_ns": {"4 THz": {"by_the_defects": 1.3, "by_their_mass_alone": 0.83, "by_their_bonds_alone": 0.14, "in_the_pure_crystal": 4.3}, "6 THz": {"by_the_defects": 18, "by_their_mass_alone": 6.3, "by_their_bonds_alone": 0.74, "in_the_pure_crystal": 8.7}, "8 THz": {"by_the_defects": 670, "by_their_mass_alone": 42, "by_their_bonds_alone": 2.6, "in_the_pure_crystal": 13}, "12 THz": {"by_the_defects": 62, "by_their_mass_alone": 350, "by_their_bonds_alone": 30, "in_the_pure_crystal": 19}, "16 THz": {"by_the_defects": 87, "by_their_mass_alone": 86, "by_their_bonds_alone": 160, "in_the_pure_crystal": 21}, "24 THz": {"by_the_defects": 100, "by_their_mass_alone": 74, "by_their_bonds_alone": 90, "in_the_pure_crystal": 40}}}, "lowest_resonance": {"frequency_THz": 8.1}, "the_guest's_neighbours": [{"to": "4 C", "distance_Å": 1.74, "stretching_constant_eV_per_Å2": 25.5}], "C's_neighbours_in_the_pure_crystal": [{"to": "4 C", "distance_Å": 1.54, "stretching_constant_eV_per_Å2": 13.8}], "principal_stiffnesses_against_moving_that_atom_alone_eV_per_Å2": {"Co": [40.7, 40.7, 40.7], "C in the pure crystal": [46.2, 46.2, 46.2]}}, "HSE06": {"mean_conductivity_at_300_K_without_free_carriers_W_per_m_K": {"pure": 2510, "1e17 per cm³": 2490, "1e18 per cm³": 2330, "1e19 per cm³": 1670, "1e20 per cm³": 649, "1e21 per cm³": 196}, "defects_per_cm3_that_lower_it_by": {"a tenth": 1.5e+18, "half": 2.4e+19}, "with_1e20_defects_per_cm3": {"fall_at_300_K_percent": 74, "added_thermal_resistivity_at_300_K_m_K_per_kW": 1.1, "conductivity_at_300_K_with_part_of_the_scattering_W_per_m_K": {"the change of mass alone": 675, "the change of the bonds alone": 1030}, "other_conductivities_W_per_m_K": {"at 200 K": {"pure": 5440, "with_defects": 1050}, "at 400 K": {"pure": 1700, "with_defects": 564}, "at 600 K": {"pure": 1060, "with_defects": 485}, "with boundaries that limit free paths to 20 nm, at 300 K": {"pure": 79.3, "with_defects": 65.4}, "with boundaries that limit free paths to 100 nm, at 300 K": {"pure": 323, "with_defects": 183}, "with boundaries that limit free paths to 1000 nm, at 300 K": {"pure": 1300, "with_defects": 365}}, "below_which_half_of_the_heat_is_carried_by_relaxation_times_at_300_K": {"frequency_THz": {"pure": 14}, "free_path_nm": {"pure": 580}}, "mean_scattering_rates_of_phonons_at_300_K_per_ns": {"4 THz": {"by_the_defects": 1.3, "by_their_mass_alone": 0.78, "by_their_bonds_alone": 0.15, "in_the_pure_crystal": 3.3}, "6 THz": {"by_the_defects": 20, "by_their_mass_alone": 5.9, "by_their_bonds_alone": 0.78, "in_the_pure_crystal": 6.9}, "8 THz": {"by_the_defects": 730, "by_their_mass_alone": 38, "by_their_bonds_alone": 2.8, "in_the_pure_crystal": 11}, "12 THz": {"by_the_defects": 57, "by_their_mass_alone": 370, "by_their_bonds_alone": 38, "in_the_pure_crystal": 17}, "16 THz": {"by_the_defects": 86, "by_their_mass_alone": 91, "by_their_bonds_alone": 150, "in_the_pure_crystal": 19}, "24 THz": {"by_the_defects": 100, "by_their_mass_alone": 74, "by_their_bonds_alone": 94, "in_the_pure_crystal": 38}}}, "lowest_resonance": {"frequency_THz": 7.9}, "the_guest's_neighbours": [{"to": "4 C", "distance_Å": 1.73, "stretching_constant_eV_per_Å2": 26.9}], "C's_neighbours_in_the_pure_crystal": [{"to": "4 C", "distance_Å": 1.53, "stretching_constant_eV_per_Å2": 15.6}], "principal_stiffnesses_against_moving_that_atom_alone_eV_per_Å2": {"Co": [40.6, 40.6, 40.6], "C in the pure crystal": [48.9, 48.9, 48.9]}}, "PBEsol": {"mean_conductivity_at_300_K_without_free_carriers_W_per_m_K": {"pure": 2220, "1e17 per cm³": 2200, "1e18 per cm³": 2070, "1e19 per cm³": 1500, "1e20 per cm³": 592, "1e21 per cm³": 177}, "defects_per_cm3_that_lower_it_by": {"a tenth": 1.6e+18, "half": 2.6e+19}, "with_1e20_defects_per_cm3": {"fall_at_300_K_percent": 73, "added_thermal_resistivity_at_300_K_m_K_per_kW": 1.2, "conductivity_at_300_K_with_part_of_the_scattering_W_per_m_K": {"the change of mass alone": 617, "the change of the bonds alone": 922}, "other_conductivities_W_per_m_K": {"at 200 K": {"pure": 4770, "with_defects": 950}, "at 400 K": {"pure": 1510, "with_defects": 516}, "at 600 K": {"pure": 934, "with_defects": 439}, "with boundaries that limit free paths to 20 nm, at 300 K": {"pure": 79.5, "with_defects": 65.4}, "with boundaries that limit free paths to 100 nm, at 300 K": {"pure": 319, "with_defects": 180}, "with boundaries that limit free paths to 1000 nm, at 300 K": {"pure": 1210, "with_defects": 351}}, "below_which_half_of_the_heat_is_carried_by_relaxation_times_at_300_K": {"frequency_THz": {"pure": 14}, "free_path_nm": {"pure": 490}}, "mean_scattering_rates_of_phonons_at_300_K_per_ns": {"4 THz": {"by_the_defects": 1.4, "by_their_mass_alone": 0.89, "by_their_bonds_alone": 0.16, "in_the_pure_crystal": 4.1}, "6 THz": {"by_the_defects": 25, "by_their_mass_alone": 6.9, "by_their_bonds_alone": 0.88, "in_the_pure_crystal": 8.2}, "8 THz": {"by_the_defects": 680, "by_their_mass_alone": 49, "by_their_bonds_alone": 3.1, "in_the_pure_crystal": 13}, "12 THz": {"by_the_defects": 56, "by_their_mass_alone": 310, "by_their_bonds_alone": 49, "in_the_pure_crystal": 19}, "16 THz": {"by_the_defects": 96, "by_their_mass_alone": 80, "by_their_bonds_alone": 140, "in_the_pure_crystal": 22}, "24 THz": {"by_the_defects": 98, "by_their_mass_alone": 77, "by_their_bonds_alone": 83, "in_the_pure_crystal": 42}}}, "lowest_resonance": {"frequency_THz": 7.8}, "the_guest's_neighbours": [{"to": "4 C", "distance_Å": 1.73, "stretching_constant_eV_per_Å2": 25.3}], "C's_neighbours_in_the_pure_crystal": [{"to": "4 C", "distance_Å": 1.54, "stretching_constant_eV_per_Å2": 14.2}], "principal_stiffnesses_against_moving_that_atom_alone_eV_per_Å2": {"Co": [38.8, 38.8, 38.8], "C in the pure crystal": [45.1, 45.1, 45.1]}}}, "agreement": "At 300 K, 1e20 of these defects per cm³ lower the mean conductivity by 74% in r²SCAN, 74% in HSE06 and 73% in PBEsol. So the methods agree closely on the added resistivity, whose largest value is 1.09 times the smallest. Beside that of the C that it replaces, the guest's mean stiffness is 12% lower in r²SCAN, 17% lower in HSE06 and 14% lower in PBEsol. In every method the change of mass alone scatters more than that of the bonds. The lowest resonance is at 8.1 THz in r²SCAN, 7.9 THz in HSE06 and 7.8 THz in PBEsol.", "structure": {"host": {"cell_in_Å": {"r²SCAN": {"a": 3.561}, "HSE06": {"a": 3.543}, "PBEsol": {"a": 3.555}}, "sites_in_r²SCAN": [["C", "8a", 0.125, 0.125, 0.125]], "origin_choice": 2, "starting_structure": "a measured one from the Crystallography Open Database"}, "the_guest's_place_in_r²SCAN_as_fractions_of_the_cell": [0.126, 0.124, 0.124], "nearby_atoms_in_r²SCAN_in_Å_from_the_guest_with_x_along_a_and_y_in_the_plane_of_a_and_b": [["Co", 0.0, 0.0, 0.0], ["C", 1.0, -1.0, 1.01], ["C", 1.0, 1.01, -1.0], ["C", -1.0, 1.0, 1.0], ["C", -1.01, -1.0, -1.0], ["C", -0.01, -1.8, -1.8], ["C", -1.81, -1.8, 0.0], ["C", 1.8, 1.81, 0.0], ["C", 1.8, 0.01, -1.8], ["C", 0.0, 1.81, -1.8], ["C", -1.81, 0.0, -1.8], ["C", 0.0, -1.8, 1.81], ["C", 1.8, -1.8, 0.01], ["C", 1.8, 0.0, 1.81], ["C", -0.01, 1.81, 1.81], ["C", -1.81, 0.01, 1.81], ["C", -1.81, 1.81, 0.01]]}, "notes": {"on all the methods": ["These values are for this defect alone, spread at random, with no clusters or precipitates. The higher concentrations may be far more than the crystal can dissolve.", "A charged defect comes with free carriers or with other defects that balance its charge, and their own scattering is left out, as is any heat that carriers conduct. For a shallow dopant, the free carriers can scatter more than the dopant does.", "Spin–orbit coupling is left out.", "In r²SCAN, the added resistivity at 1e20 per cm³ changes by 0.96% without the finest mesh of wavevectors, by relaxation times, and by 0.76% if the second neighbours' own force constants come from the strain alone.", "In the small supercell, one k-point leaves a force of up to 0.31 eV/Å in r²SCAN on the structure that was relaxed with several. So the defect feels its periodic images strongly there, and the other methods' differences from r²SCAN are less sure.", "The pure crystal's own force constants and scattering rates were calculated once beforehand, in 65 core-hours, which the runs below leave out.", "VASP prints its BRMIX warning once in a charged cell's first, rough run, since that starts from neutral atoms' density. That one is harmless."]}, "run_times": ["r²SCAN relaxation in VASP (64 atoms): 113 s on 32 vCPUs (AMD EPYC).", "r²SCAN relaxation in VASP, 2 runs (64 to 216 atoms): 39 to 771 s each on 16 vCPUs (AMD EPYC).", "r²SCAN force constants in VASP, 2 runs (64 to 216 atoms): 326 to 1,656 s each on 16 vCPUs (Intel Xeon).", "the change in the force constants, and the supercell's stability, 4 runs: 2 to 3 s each on 4 vCPUs (AMD EPYC, Intel Xeon).", "the change in the force constants, matched between the supercells, 3 runs: 1 to 2 s each on 4 vCPUs (Intel Xeon).", "the T-matrix, and the Boltzmann equation in phono3py, 3 runs: 389 to 423 s each on 16 vCPUs (AMD EPYC, Intel Xeon).", "the scattering's phase shifts, for any resonances, 3 runs: 75 to 104 s each on 16 vCPUs (AMD EPYC, Intel Xeon).", "HSE06 relaxation in VASP (64 atoms): 420 s on 16 vCPUs (AMD EPYC).", "HSE06 force constants in VASP (64 atoms): 1,047 s on 16 vCPUs (AMD EPYC).", "PBEsol relaxation in VASP (64 atoms): 50 s on 16 vCPUs (AMD EPYC).", "PBEsol force constants in VASP (64 atoms): 126 s on 16 vCPUs (AMD EPYC)."]}